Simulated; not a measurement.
{"step": "CCO* → CO* + C*", "face": "Rh(111)", "about": "Part of a network of reactions for the thermal atomic layer deposition of Rh on itself. The slab was cut from the crystal at rev-vdW-DF2's lattice (a = 3.811 Å), and is 6.6 Å thick, with its lowest 50% of atoms held. In rev-vdW-DF2's tests of this slab with Cl, CO and an adatom, a finer k-mesh than the energies' moved an energy of adsorption by up to 0.01 eV (0.6%), a wider cell (where the site was the same) by 0.04 eV (2.1%), and more held layers by 0.06 eV (3.0%), where the percentages are of those energies' mean size. The clean slab has no moment in rev-vdW-DF2, but r²SCAN+rVV10 has a magnetic state that is 3 meV an atom lower, which isn't used.", "method": "Plane-wave PAW DFT in our DFT code. rev-vdW-DF2 made the structures and vibrations, from starts that learned potentials proposed, and r²SCAN+rVV10, optB88-vdW and RPBE are single points on those structures. optB88-vdW is close kin to rev-vdW-DF2, so their agreement shows little, and RPBE has no dispersion, so it binds large fragments too weakly. A star marks what is adsorbed. Each fragment is alone in its cell on a clean face, where a film that grows is crowded and rough. Energies are electronic, with no zero-point energy unless they say so. The slab is Rh64, with its lowest 32 atoms held, in a cell of 1.01 nm² by 22.5 Å, with a dipole correction. Its k-mesh is 2×2 shifted for structures and 3×3 shifted for energies, which are extrapolated from a Gaussian smearing of 0.2 eV. Each energy had a search for lower electronic states. rev-vdW-DF2's also tested for a magnet, and the other methods have spin only where it found one. Wavenumbers are with the slab held still, so by the reduced mass the stretch of a bond to one of its atoms is too low, by up to about half where that atom is much the lighter. Reactants and products are each at their lowest found, and apart, from runs that aren't among those timed here. Atoms count as bonded within 1.22 times the sum of their covalent radii plus 0.1 Å, and hollows of different stacking aren't told apart.", "search": "The learned potential PET-MAD began 18 scans and 40 guesses with the bonds half made, and refined the lowest, which it also tried at 24 other places. Another learned potential climbed from 32 copies of the lowest tops. DFT tried 3 of the lowest paths, and a lower one may exist. Moves between sites and conformers are taken to be faster than the step. One calculator jumped between all these structures, which is the likely cause of any warning on its trajectory's energy.", "known_errors": ["Against 15 barriers of small molecules on Ru, Rh, Ir and NiAl, derived from measurements (three are those of functionals that match molecular beams, one of them RPBE), the mean absolute error was 0.41 eV (46% of the mean size) in rev-vdW-DF2, 0.50 (55%) in r²SCAN+rVV10, 0.35 (39%) in optB88-vdW and 0.16 (18%) in RPBE. On average rev-vdW-DF2 put the 7 from the gas 0.56 eV (77%) too low, the 5 splittings on the surface 0.29 eV (31%) too low and the 3 recombinations 0.28 eV (22%) too high. In rev-vdW-DF2, 29 differences between them of over 0.2 eV (0.87 on average) were 58% off, and 86% had the right sign. So rev-vdW-DF2 missed our pass mark (0.2 eV and 25%, with differences under 50% off and 85% right in sign). RPBE met it. Trends between faces are barely tested. No measured case had a halogen, a precursor or a large ligand, or was on Mo or a silicide.", "No measured case had B, Si, P, a bare cluster or a C–C scission, and the error in an energy of formation grows with each atom.", "A random 162 steps were searched again on PET-MAD alone, about three times as hard and from another seed. In rev-vdW-DF2 its top was over 0.1 eV lower (about 14% of a typical barrier) in 24, and that much higher in 11. Only 10 of the lower ones were converged saddles that lead to the products, and those were at most 0.5 eV lower.", "As a test of the program alone, VASP made r²SCAN+rVV10 single points on the same structures for 1099 steps of smaller fragments without spin. Its barriers differed from our DFT code's by a mean 0.004 eV (0.6% of their mean size), and by at most 0.03."], "outcome": "The top is a saddle that was converged on DFT's forces, with a negative curvature along its mode. DFT relaxations from its two sides gave the structures before and after it. Those could stop at 0.05 eV/Å, so either may be a shelf and no true minimum.", "top_above_the_reactants_eV": {"rev-vdW-DF2": 0.52, "r²SCAN+rVV10": 0.41, "optB88-vdW": 0.58, "RPBE": 0.6, "range": "0.19 eV, 36% of their mean size (0.17 eV without RPBE)"}, "reaction_energy_eV": {"rev-vdW-DF2": -0.75, "r²SCAN+rVV10": -0.97, "optB88-vdW": -0.66, "RPBE": -0.54, "range": "0.43 eV, 59% of their mean size (0.31 eV without RPBE)", "signs": "agree"}, "rates": {"about": "By transition-state theory, at kT/h over the highest in free energy of the top and the two sides, with no tunnelling, diffusion or count of equivalent paths. Where two fragments meet, a constant is per site, and is to be multiplied by both coverages. The adsorbate's atoms vibrate harmonically on a rigid slab, with imaginary modes and those under 50 cm⁻¹ raised to that, which understates the entropy of what is loosely bound.", "°C": [200, 300, 400], "forward": {"rev-vdW-DF2_zero_point_change_to_the_top_eV": -0.06, "rev-vdW-DF2_prefactor_over_the_top_at_300_°C_per_s": "2.9e+12", "log10_rate_constant_per_s": {"rev-vdW-DF2": [7.6, 8.4, 9.1], "r²SCAN+rVV10": [8.7, 9.4, 9.9], "optB88-vdW": [6.9, 7.9, 8.6], "RPBE": [6.7, 7.7, 8.5], "range": [2.0, 1.7, 1.4], "range_without_RPBE": [1.8, 1.5, 1.3]}}, "backward": {"rev-vdW-DF2_zero_point_change_to_the_top_eV": -0.01, "rev-vdW-DF2_prefactor_over_the_top_at_300_°C_per_s": "1.3e+13", "log10_rate_constant_per_s": {"rev-vdW-DF2": [-0.4, 2.0, 3.6], "r²SCAN+rVV10": [-1.5, 1.0, 2.9], "optB88-vdW": [-0.1, 2.2, 3.8], "RPBE": [0.9, 3.1, 4.6], "range": [2.4, 2.1, 1.7], "range_without_RPBE": [1.4, 1.2, 0.9]}}}, "in_rev-vdW-DF2": {"apart": {"CCO*": "C to 3 Rh", "C*": "C to 3 Rh", "CO*": "C to 3 Rh"}, "along_the_path": {"before": {"eV_against_the_top_on_the_structures_mesh": -0.48, "parting_C1–C2_Å": 1.4, "bonded": "C to 3 Rh; C to 1 Rh"}, "top": {"eV_against_the_top_on_the_structures_mesh": 0.0, "parting_C1–C2_Å": 1.84, "bonded": "C to 3 Rh; C to 1 Rh"}, "after": {"eV_against_the_top_on_the_structures_mesh": -1.19, "parting_C1–C2_Å": 3.44, "bonded": "C to 3 Rh (×2)"}}, "at_the_top": {"bonds_to_the_slab_Å": {"C1–Rh(s)": [1.89, 1.89, 2.08], "C2–Rh(s)": [1.89]}, "own_bonds_Å": {"C1–C2": 1.84, "C2–O3": 1.16}, "bader_charge_e": -0.43, "bader_charges_e": {"C1": -0.37, "C2": 1.0, "O3": -1.06}, "work_function_eV": {"clean": 5.43, "with_it": 5.66}, "d_band_centre_of_the_bonded_atoms_when_clean_eV": -1.77, "largest_move_of_a_slab_atom_Å": 0.18, "wavenumbers_cm-1": "453i 51 160 359 393 428 538 598 1917", "structure_Å": "C1 0.00 0.00 1.17; C2 -0.02 1.62 2.05; O3 -0.03 1.79 3.20; Rh(s) 1.42 -0.62 0.09; Rh(s) -0.01 1.82 0.17; Rh(s) -1.42 -0.61 0.08"}}, "run_times": ["a search for a fragment's poses with the learned potential PET-MAD (67 atoms): 142 s on 16 vCPUs (AMD EPYC).", "a search for a step's saddles with the learned potential PET-MAD (67 atoms): 483 s on 16 vCPUs (AMD EPYC).", "rev-vdW-DF2 search for a saddle and its ends in our DFT code, with the learned potential PET-MAD choosing the steps (67 atoms): 512 s on 16 vCPUs (AMD EPYC).", "rev-vdW-DF2 relaxation of a slab in our DFT code (64 atoms): 27 s on 16 vCPUs (AMD EPYC).", "rev-vdW-DF2 single point on a slab in our DFT code, with a search for lower electronic states, 3 runs (64 to 67 atoms): 21 to 254 s each on 16 vCPUs (AMD EPYC).", "r²SCAN+rVV10 single point on a slab in our DFT code, with a search for lower electronic states, 2 runs (64 to 67 atoms): 103 to 110 s each on 16 vCPUs (AMD EPYC).", "optB88-vdW single point on a slab in our DFT code, with a search for lower electronic states, 2 runs (64 to 67 atoms): 43 to 81 s each on 16 vCPUs (AMD EPYC).", "RPBE single point on a slab in our DFT code, with a search for lower electronic states, 2 runs (64 to 67 atoms): 26 to 29 s each on 16 vCPUs (AMD EPYC).", "searches for saddles and their ends with a learned potential, and not DFT (67 atoms): 12 s on one shared H100.", "rev-vdW-DF2 force constants of an adsorbate by finite differences in our DFT code (67 atoms): 299 s on 16 vCPUs (AMD EPYC)."]}